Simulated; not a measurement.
{"formula": "HfAl3", "space_group": "Pm-3m", "property": "surface energy and work function", "of": {"face": "(1 1 1)", "termination": "HfAl3, with HfAl3 at 2.34 Å beneath it as cut"}, "method": {"name": "r²SCAN on a slab", "program": "dft", "known_error": "In our r²SCAN tests, work functions were 0.2 eV too low on average and up to 0.7 (37 faces of 16 crystals), and five elements' mean surface energies within 21% of measurement; compounds' are untested."}, "notes": ["The surface stress is rough: in our test on one face of a metal, it went from 0.8 to 1.9 N/m with the mesh and the thickness.", "The cut breaks 21.0 Al–Al (2.87 Å) and 21.0 Hf–Al (2.87 Å) bonds per nm², for the two new faces together.", "The slab is bare and stoichiometric. A learned potential (PET-OMat) chose its cut and starting positions, from which r²SCAN relaxed it. A reconstruction may have been missed, and no other thickness was tried.", "The values leave out spin–orbit coupling."], "caution": "The crystal's structure or ground state is in some doubt; see the notes after the results.", "values": {"surface_energy_J_per_m2": 1.08, "work_function_eV": 4.4, "tensile_surface_stress_averaged_over_directions_N_per_m": 2.9, "outer_atoms_move_out_from_slab_middle_A": {"Hf": -0.11, "Al": 0.19}}, "structure": {"cell": {"a": 4.062}, "sites": [["Hf", "1a", 0, 0, 0], ["Al", "3c", 0, 0.5, 0.5]], "relaxed_in": "r²SCAN", "starting_structure": "a calculated one from the Open Quantum Materials Database", "slab": {"atoms": 28, "thickness_A": 16.4, "surface_cell": {"a": 5.74, "b": 5.74, "gamma": 60.0}}}, "ground_state": {"method": "r²SCAN", "program": "dft", "energy_above_hull_meV_per_atom": 30, "magnetic_order": "none"}, "notes_on_the_results": {"notes": ["The remaining notes are on the crystal's structure and ground state.", "The crystal lies 30 meV per atom above another structure of this formula, one from the Materials Project in space group I4/mmm."]}, "run_times": {"this_property": ["The learned potential PET-OMat, first guess at the structure, which DFT may not use (4 atoms): 10 s on 4 vCPUs (AMD EPYC).", "The learned potential PET-OMat, screening and relaxations of candidate slabs, 3 runs (at most 112 atoms): from 30 s (1 face) to 65 s (8 faces) on 16 vCPUs, summing to 2.2 min.", "r²SCAN relaxation in a fixed cell (28 atoms, 49 k-points, cell with vacuum, 5 steps): 52 s on 4 vCPUs (Intel Xeon Platinum 8259CL).", "r²SCAN single point, 2 runs: 17 s (4 atoms, 2,800 k-points) and 29 s (28 atoms, 100 k-points, cell with vacuum) on 4 vCPUs (Intel Xeon).", "r²SCAN relaxation in a fixed cell, 4 runs (cell with vacuum): from 16 s (16 atoms, 81 k-points, 4 steps) to 47 s (40 atoms, 35 k-points, 5 steps) on 16 vCPUs, summing to 2.0 min.", "r²SCAN single point, 4 runs: from 16 s (4 atoms, 3,136 k-points) to 58 s (16 atoms, 196 k-points, cell with vacuum) on 4 vCPUs (Intel Xeon), summing to 2.8 min.", "r²SCAN single point, 3 runs (cell with vacuum): from 31 s to 80 s (both of those: 40 atoms, 70 k-points) on 16 vCPUs, summing to 2.4 min.", "Together these used 2.1 vCPU-hours.", "These runs were for 5 cuts of its faces together."]}}